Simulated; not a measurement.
{"formula": "ScAlCO", "space_group": "P6_3mc", "property": "point defect", "of": {"defect": "Al on Sc's site"}, "method": {"name": "HSE06 supercell at one k-point, with the atoms held where r²SCAN left them after a search in PBEsol, and corrected for its size", "program": "VASP 6.6.1, with our DFT code for the band gap and the permittivities, and pydefect 0.10.1 for the correction"}, "notes": ["Charges from +2 to −2 were calculated, in a supercell of 72 atoms whose images lie 9.7 Å apart. There, at one mean-value k-point, away from Γ, VASP relaxed 15 defect structures with PBEsol, and then, with r²SCAN, the best at each charge that the defect held. A relaxation stops, often at its first step in the second functional, once it is predicted to gain under 4 meV more in the first or 8 meV in the second, and that gain is counted. One that runs out of steps may have up to 50 meV left. The size correction (after Kumagai and Oba) uses a static permittivity of 13 to 22 by axis.", "VASP then ran HSE06 on one of the defect's structures and on the perfect cell, with the atoms held. Those are the states that were stable in r²SCAN or might become so, and the hybrid hasn't tested any other charge. The valence-band top is the perfect cell's highest level, moved by r²SCAN's step from its k-point to the true top, and the gap of 2.2 eV is HSE06's by our DFT code.", "An electron that might trap itself beside it wasn't sought. Only the nearest neighbours are listed, so longer bonds may be left out.", "The remaining notes are on the crystal's structure and ground state.", "The gap in r²SCAN is typically 20 to 30% too narrow, by our tests."], "values": {"host_band_gap_eV": 2.17, "stable_charges": [0], "transition_levels": []}, "structure": {"cell": {"a": 3.245, "c": 10.177}, "sites": [["Sc", "2b", "1/3", "2/3", 0], ["Al", "2a", 0, 0, 0.2167], ["C", "2b", "1/3", "2/3", 0.6381], ["O", "2a", 0, 0, 0.3932]], "relaxed_in": "r²SCAN", "starting_structure": "a calculated one from the Materials Project"}, "ground_state": {"method": "r²SCAN", "program": "our DFT code", "energy_above_hull_meV_per_atom": 0, "magnetic_order": "none"}, "notes_on_the_results": {"notes": ["The defect is neutral at every Fermi level, with no level found in the gap. No positive state was found to be stable in the gap. No negative state was found to be stable in the gap.", "Counting from the valence-band top, the study from r²SCAN's energies, in the same gap, has no level in the gap.", "At a charge of 0, it has 3 O at 1.99 Å and 3 C at 2.32 Å, where Sc had 3 O at 2.17 Å and 3 C at 2.34 Å."], "on_the_method": {"known_error": "This sort of defect wasn't checked systematically, but donors' levels deeper than 0.1 eV were 0.3 eV from measured ones on average, and anion vacancies' 0.5 eV."}}, "run_times": {"this_property": ["Our DFT code, r²SCAN single point (8 atoms, 147 k-points): 4 s on 4 vCPUs (Intel Xeon 6975P-C).", "Our DFT code, HSE06 single point with band energies (8 atoms, 147 k-points, bands at 2 k-points): 23 s on 16 vCPUs (AMD EPYC).", "Our DFT code, r²SCAN single point with band energies (8 atoms, 243 k-points, bands at 4 k-points): 5 s on 4 vCPUs (AMD EPYC).", "Our DFT code, r²SCAN DFPT Γ-point phonons, permittivity and Born charges with their ground state (8 atoms, 243 k-points, 576-point k-mesh for the density and further k-points of its own for the field's response): 21 s on 16 vCPUs (AMD EPYC).", "pydefect, finite-size charge corrections, 13 runs: 2 to 4 s each on 4 vCPUs (AMD EPYC), summing to 38 s.", "Its runs, timed or not, include those on the perfect crystal, and the semilocal search for the defect's structures."]}}